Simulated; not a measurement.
{"formula": "BaBAsS4", "space_group": "Pnma", "property": "band gap under pressure", "method": {"name": "r²SCAN+rVV10, from cells of slightly less and more volume with the shape and atoms relaxed, at 0 K", "program": "dft", "known_error": "In our tests of r²SCAN on nine mostly stiff crystals without moments, the gap's dE/d ln V was on average 1.0 eV from the measured one and its dE/dP 7 meV per GPa, though a soft crystal's error per GPa can be many times that."}, "notes": ["The remaining notes are on the crystal's structure and ground state.", "The gap in r²SCAN+rVV10 is typically 20 to 30% too narrow, by our tests."], "caution": "Some of these results are doubtful; see the notes after them.", "values": {"gap_slope_with_pressure_meV_per_GPa": -33.0, "gap_slope_with_log_volume_eV": 0.96, "least_direct_gap_slope_with_log_volume_eV": null, "hydrostatic_bulk_modulus_GPa": 29.1}, "structure": {"cell": {"a": 9.589, "b": 6.13, "c": 11.722}, "sites": [["Ba", "4c", 0.0233, 0.25, 0.1697], ["B", "4c", 0.3095, 0.25, 0.955], ["As", "4c", 0.1967, 0.25, 0.524], ["S", "4c", 0.3416, 0.25, 0.1034], ["S", "4c", 0.4139, 0.25, 0.5872], ["S", "8d", 0.214, 0.5002, 0.3731]], "relaxed_in": "r²SCAN+rVV10", "starting_structure": "a guess, made by putting other elements into another crystal's structure, and relaxing or resizing it with learned potentials"}, "ground_state": {"method": "r²SCAN+rVV10", "program": "dft", "energy_above_hull_meV_per_atom": 0, "band_gap_eV": 2.66, "magnetic_order": "none"}, "notes_on_the_results": {"notes": ["With 2% less and more volume (steps of 0.02 in ln V), and the shape and atoms relaxed, the pressure changes by +0.62 and −0.55 GPa, which is a bulk modulus of 29.1 GPa. Each 1% of volume changes a by 0.52%, b by 0.13% and c by 0.34%.", "The r²SCAN+rVV10 gap changes by −21 meV when squeezed and by +17 meV when stretched, so dE/d ln V is 0.96 eV and dE/dP is −33.0 meV per GPa.", "The least direct gap changes by −23 meV when squeezed and by +5 meV when stretched. Those make no single slope. The squeezed side alone gives a dE/d ln V of 1.17 eV and the stretched side 0.27, and neither counts as a result.", "A slope of under 1 eV in the volume is within the method's error, so even its sign is unsure."]}, "run_times": {"this_property": ["r²SCAN+rVV10 relaxation in a fixed cell, 8 runs (28 atoms, 60 k-points): from 17 s (1 step) to 79 s (6 steps) on 16 vCPUs (Intel Xeon), summing to 6.3 min.", "r²SCAN+rVV10 single point with band energies, 3 runs (28 atoms, 16 k-points, bands at 70 k-points): 30 to 43 s each on 16 vCPUs (Intel Xeon), summing to 1.9 min.", "Together these used 2.2 vCPU-hours."]}}